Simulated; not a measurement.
{"formula": "TiRhGe", "space_group": "Ima2", "property": "magnetic ground state among collinear orders", "method": {"name": "r²SCAN", "program": "dft", "known_error": "On metals with no moment on V to Ni or in an f shell in our tests, it told rightly whether a magnet has a net moment or is an antiferromagnet in 4 of 7, gave moments to 7 of 18 that have no magnetic order, and made weak magnets' moments several times too large. Its competing phases and elements may have used one too. Put on one zero, their energies agreed within 0.13 meV per atom in nine of ten, but about one magnetic run in fifty ended in another state."}, "notes": ["The moments are spins alone, and a site's is that within a sphere whose radius is about 0.4 of its atom's shortest bond.", "A label such as Ti1 counts that element's sites, in the structure's order.", "The polarisation is averaged over about 0.1 eV.", "r²SCAN can give a metal moments that are too large, or that the real one lacks, and can choose the wrong order."], "caution": "Some of these results are doubtful; see the notes after them.", "values": {"magnetic_order": "ferromagnetic", "kind_of_order_is_decided_in_this_method": true, "net_moment_μB_per_formula_unit": 0.54, "magnetisation_T": 0.14, "site_moments_μB": {"Ti1": 0.19, "Ti2": 0.48, "Ti3": 0.14, "Rh1": 0.21, "Rh2": 0.19}, "spin_polarisation_at_fermi_level_percent": 4, "list_of_orders": [{"order": "parallel spins", "energy_meV_per_magnetic_atom": 0}, {"order": "spins opposed in all of the Ti2–Ti2 pairs at 3.33 Å and none at 6.25 Å (0.4 μB on only half of the Ti and 0.1 μB on Rh)", "energy_meV_per_magnetic_atom": 24}, {"order": "spins opposed in all of the Ti2–Ti2 pairs at 3.33 Å and all at 6.25 Å (0.3 μB on only half of the Ti and no moment on Rh)", "energy_meV_per_magnetic_atom": 30}, {"order": "no moments", "energy_meV_per_magnetic_atom": 34}]}, "structure": {"cell": {"a": 7.247, "b": 11.31, "c": 6.563}, "sites": [["Ti", "4b", 0.25, 0.0007, 0], ["Ti", "4b", 0.25, 0.225, 0.3478], ["Ti", "4b", 0.25, 0.6953, 0.8776], ["Rh", "4a", 0, 0, 0.3235], ["Rh", "8c", 0.045, 0.6246, 0.2056], ["Ge", "4b", 0.25, 0.0389, 0.5834], ["Ge", "8c", 0.0048, 0.6677, 0.5766]], "relaxed_in": "r²SCAN", "starting_structure": "a calculated one from the Materials Project"}, "ground_state": {"method": "r²SCAN", "program": "dft", "energy_above_hull_meV_per_atom": 0}, "notes_on_the_results": {"notes": ["By their coarse meshes of k-points, the list's energies can be several meV off.", "This is the lowest state found from 19 collinear starts. The list's distances and energies, per magnetic atom, are from rougher runs with fewer k-points, on the structure relaxed from parallel spins. With the two compared states relaxed and with the full k-points, the best other state lies 9.2 meV per magnetic atom higher. Most of the moment lies outside the spheres of the atoms that count as magnetic, so these energies aren't couplings between those atoms' spins. The atoms that count as magnetic here are 1/3 of the Ti."]}}